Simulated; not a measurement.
{"formula": "Rb3AgPb2F9", "space_group": "P-3m1", "property": "magnetic ground state among collinear orders", "method": {"name": "r²SCAN", "program": "dft", "known_error": "On oxides and halides that come out as metals without a U in our tests, it told rightly whether a magnet has a net moment or is an antiferromagnet in 25 of 44, and gave moments to 32 of 38 that have no magnetic order. Its competing phases and elements may have used any of our builds. Put on one zero, their energies agreed within 0.13 meV per atom in nine of ten, but about one magnetic run in fifty ended in another state."}, "notes": ["The moments are spins alone, and a site's is that within a sphere whose radius is about 0.4 of its atom's shortest bond.", "A label such as F2 counts that element's sites, in the structure's order.", "The values with spin–orbit coupling rest on a further run, with no atom moved and the spins started along c. All the others leave it out.", "Without a U, r²SCAN can turn an insulating oxide or halide with moments into a metal.", "r²SCAN can give a metal moments that are too large, or that the real one lacks, and can choose the wrong order."], "caution": "Some of these results are doubtful; see the notes after them.", "values": {"magnetic_order": "antiferromagnetic", "kind_of_order_is_decided_in_this_method": true, "net_moment_μB_per_formula_unit": 0.0, "site_moments_μB": {"Ag": [0.28, -0.28], "F2": [0.04, -0.04]}, "with_spin_orbit": {"sizes_of_spin_moments_μB": {"Ag": 0.27}}, "without_it_on_the_same_k_points": {"sizes_of_spin_moments_μB": {"Ag": 0.28}}, "list_of_orders": [{"order": "the ground state's order (spins opposed in all of the Ag–Ag pairs at 8.12 Å)", "energy_meV_per_magnetic_atom": -7.6}, {"order": "parallel spins", "energy_meV_per_magnetic_atom": 0}, {"order": "no moments", "energy_meV_per_magnetic_atom": 13.7}]}, "structure": {"cell": {"a": 6.524, "c": 8.123}, "sites": [["Rb", "1a", 0, 0, 0], ["Rb", "2d", "1/3", "2/3", 0.3547], ["Ag", "1b", 0, 0, 0.5], ["Pb", "2d", "1/3", "2/3", 0.824], ["F", "3e", 0.5, 0, 0], ["F", "6i", 0.1646, 0.8354, 0.6602]], "relaxed_in": "r²SCAN", "starting_structure": "a calculated one from the Alexandria database"}, "ground_state": {"method": "r²SCAN", "program": "dft", "energy_above_hull_meV_per_atom": 55}, "notes_on_the_results": {"notes": ["By their coarse meshes of k-points, the list's energies can be several meV off.", "Spins are parallel out to 6.52 Å, and opposed in all of the Ag–Ag pairs at 8.12 Å and in all at 10.42 Å. The spins form alternating (001) layers, 8.1 Å apart.", "This is the lowest state found from seven collinear starts. The list's distances and energies, per Ag, are from rougher runs with fewer k-points, on the structure relaxed from parallel spins. With the full k-points, and relaxed only where that promised a gain, this state lies 7.2 meV per Ag below parallel spins. Relaxing this order promised next to no gain, so its structure is the one to which the parallel start relaxed.", "The ground state's Fermi level lies about 0.3 eV below a gap of about 3.7 eV, with 2 holes between them for every 30 atoms."]}}